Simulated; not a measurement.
{"title": "The residual resistivity of CoSi2 (fluorite) with Rh on sites of Co, 12.1 for each 100 of all its sites, which is 36% of its Co sites", "composition, at.%": {"Co": 21.3, "Si": 66.7, "Rh": 12.1}, "the perfect crystal": "CoSi2 (fluorite), Fm-3m (225)", "series": ["The residual resistivity of CoSi2 (fluorite) with Rh on sites of Co", "The residual resistivity of CoSi2 (fluorite) with defects, about 12 for each 100 of all the crystal's sites", "The residual resistivity of silicides with Rh on sites of the other element, about 12 for each 100 of all the crystal's sites"], "method": "The Kubo–Greenwood formula, summed by our own script on the levels and velocities of plane-wave PAW DFT in VASP 6.6.1, in r²SCAN, PBEsol and LDA, all on structures that PBEsol relaxed at 400 eV on 2×2×2 k-points. Each method has one self-consistent run on each cell, on 8 other inequivalent k-points, at 400 eV, with a Gaussian smearing of 0.1 eV and the PBE PAW datasets Si, Co and Rh. These cells have no spin, since PBEsol, begun with parallel moments, had kept none over 0.15 μB by the end of its relaxation, though its iterations can lose weak ones. A periodic cell conducts perfectly by itself, so each one's conductivity, as a mean over directions, was summed with an added scattering rate η of 0.1 to 0.5 eV (a Lorentzian's half width), and fitted to 1/(ρ + aη) + cη. The result is the cells' mean ρ, and the extrapolation is our own. The atoms are at rest, so it leaves out phonons, as well as grain boundaries, surfaces, spin–orbit coupling and localisation beyond the cell.", "structures found by": "Three supercells of different shapes each had 69 Co and 138 Si sites. In each, 25 random Co atoms were replaced by Rh. Each cell was shaken and relaxed on the learned potential PET-MAD, and PBEsol then relaxed its atoms and its cell. The disorder is frozen in, and wasn't annealed. We didn't calculate whether the crystal would hold so much, or would hold it in this form, so a real film may instead have other defects, clusters or a second phase.", "our tests": "We compared about 680 of our results with about 3 defects for each 100 sites, in PBEsol, with the dilute limit by another method and program, which they needn't match exactly. In hosts with ample carriers, about 530 defects with no spin gave a median of 0.99 times that limit, with four fifths between 0.78 and 1.22 times, and all between 0.3 and 2.5. Another 70 weak scatterers, whose limit is under 5 µΩ·cm, gave 0.8 to 2.3 times, and 34 that were run with spin 0.2 to 1.9. In semimetals and other hosts with few carriers, 46 gave 0.1 to 3.3 times. That leaves out the cases that we call unresolved and ten whose guests lay in another place, and no larger amount was compared. The functionals share these errors, so their spread is no bound on them.", "lab check": "This method narrowly passed its lab check on crystals. r²SCAN (or PBEsol, for three with moments) was off by a factor of 1.32 on average, where our limit for passing is 1.35, against the measured residual resistivities of 21 crystals with 2 to 26% of vacancies or solutes. It gave 0.6 to 1.3 times the measured value, but 3.5 times for one nitride whose perfect crystal is unstable. It put in the right order all ten pairs that differ only in amount, and whose measured values differ by over 20%. None had interstitials or exchanged atoms, and none was of NiAl, TiN, Ru, Mo, Rh or Ir.", "results": {"r²SCAN": {"the residual resistivity, in µΩ·cm": 38.6, "the same from each cell alone, µΩ·cm": [44.7, 37.7, 33.4], "the same from η of 0.2 to 0.6 eV, µΩ·cm": 41.8, "the same for the perfect crystal, which should give zero, µΩ·cm": 0.3, "states at the Fermi level, per eV and atom": 0.28, "the perfect crystal's states there": 0.31}, "PBEsol": {"the residual resistivity, in µΩ·cm": 36.6, "the same from each cell alone, µΩ·cm": [42.8, 34.8, 32.2], "the same from η of 0.2 to 0.6 eV, µΩ·cm": 39.6, "the same for the perfect crystal, which should give zero, µΩ·cm": 0.4, "states at the Fermi level, per eV and atom": 0.31, "the perfect crystal's states there": 0.34}, "LDA": {"the residual resistivity, in µΩ·cm": 36.4, "the same from each cell alone, µΩ·cm": [42.9, 34.7, 31.6], "the same from η of 0.2 to 0.6 eV, µΩ·cm": 39.3, "the same for the perfect crystal, which should give zero, µΩ·cm": 0.4, "states at the Fermi level, per eV and atom": 0.32, "the perfect crystal's states there": 0.34}}, "the methods' range, as % of their mean": 6, "the resistivity over the number of defects for each 100 of all the sites, µΩ·cm": {"r²SCAN": 3.2, "PBEsol": 3.0, "LDA": 3.0}, "each element's rough share of the states at the Fermi level within the atoms' spheres, in r²SCAN, %": {"Co": 52, "Si": 25, "Rh": 24}, "the relaxed cells, in PBEsol": {"density, g/cm³": 5.46, "the perfect crystal's density, g/cm³": 5.09, "swelling over the perfect crystal with as many sites, % by volume (unsure by 0.5 points or more)": 6.2, "the largest principal strain of any cell against the perfect crystal, at equal volumes, % (unsure by up to 2 points)": 2.4, "rms move of the atoms from their sites, Å": 0.15, "shortest and typical distance from an atom of the first element to the nearest of the second, Å": {"Rh–Rh": [3.08, 3.69], "Rh–Co": [3.5, 3.77], "Rh–Si": [2.34, 2.4], "Co–Co": [3.63, 3.74], "Co–Si": [2.22, 2.28], "Si–Si": [2.44, 2.58]}}, "the first cell": {"vectors, Å": [[5.521, -8.131, 8.073], [-10.986, -8.09, -2.689], [8.235, -8.102, -10.702]], "atoms, Å": [["Si", 1.39, -14.88, -9.35], ["Si", 4.2, -12.03, -6.63], ["Si", 4.05, -12.14, -9.46], ["Si", 6.96, -9.44, -6.67], ["Si", 6.9, -9.53, -9.4], ["Si", -1.2, -14.99, -9.28], ["Si", 1.44, -17.57, -6.71], ["Si", 4.15, -14.88, -3.97], ["Si", 4.12, -14.95, -6.69], ["Si", 6.73, -12.1, -3.96], ["Si", 6.87, -12.03, -6.68], ["Si", -1.26, -17.58, -6.7], ["Si", -1.3, -17.62, -9.35], ["Si", 1.37, -14.94, -6.73], ["Si", 4.15, -17.52, -3.98], ["Si", 6.78, -14.8, -1.3], ["Si", 6.75, -14.9, -3.93], ["Si", 9.73, -12.21, -1.21], ["Si", 9.77, -12.17, -3.94], ["Si", 1.5, -17.56, -4.03], ["Si", 6.77, -17.46, -1.29], ["Si", 3.91, -6.7, -6.72], ["Si", 9.36, -14.85, -1.3], ["Si", 1.56, -20.29, -1.4], ["Si", 1.59, -20.21, -4.02], ["Si", 4.2, -17.46, -1.32], ["Si", -1.2, -12.13, -9.31], ["Si", 1.24, -9.34, -6.66], ["Si", -1.25, -14.95, -6.69], ["Si", 1.33, -11.99, -4.03], ["Si", 1.24, -12.09, -6.66], ["Si", 4.11, -9.44, -4.03], ["Si", 4.21, -9.38, -6.64], ["Si", -4.05, -15.0, -6.68], ["Si", -3.81, -14.93, -9.33], ["Si", -1.27, -12.2, -6.64], ["Si", 1.41, -14.97, -4.01], ["Si", 4.06, -12.1, -1.42], ["Si", 4.17, -12.05, -3.99], ["Si", 6.63, -9.55, -1.3], ["Si", 6.89, -9.45, -4.01], ["Si", -1.33, -15.12, -3.99], ["Si", 1.5, -17.52, -1.33], ["Si", 4.08, -14.88, 1.46], ["Si", 4.14, -14.86, -1.35], ["Si", 6.75, -12.14, 1.29], ["Si", 6.69, -12.2, -1.26], ["Si", -0.93, -17.6, -1.35], ["Si", -1.07, -17.66, -4.0], ["Si", 1.39, -14.93, -1.36], ["Si", 6.87, -14.85, 1.38], ["Si", -6.72, -12.01, -6.81], ["Si", 9.72, -12.18, 1.24], ["Si", -4.15, -9.38, -6.63], ["Si", -4.1, -12.16, -6.61], ["Si", -1.5, -9.41, -4.03], ["Si", -1.37, -9.29, -6.61], ["Si", 1.56, -6.79, -4.07], ["Si", -1.41, -11.96, -3.99], ["Si", 1.46, -9.37, -1.36], ["Si", 1.39, -9.42, -4.07], ["Si", 4.26, -6.82, -1.26], ["Si", 4.21, -6.92, -4.07], ["Si", -4.13, -12.1, -3.96], ["Si", -1.36, -14.92, -1.22], ["Si", 1.27, -12.14, 1.48], ["Si", 1.41, -12.07, -1.43], ["Si", 4.0, -9.45, 1.39], ["Si", 4.06, -9.45, -1.34], ["Si", -4.12, -14.89, -1.26], ["Si", -4.14, -15.01, -3.92], ["Si", -1.52, -12.14, -1.33], ["Si", 1.3, -14.87, 1.47], ["Si", 3.79, -12.16, 4.08], ["Si", 4.03, -12.08, 1.47], ["Si", 6.86, -9.44, 4.04], ["Si", 6.53, -9.52, 1.36], ["Si", -1.35, -14.89, 1.37], ["Si", 1.65, -3.97, -4.13], ["Si", -6.84, -9.48, -4.02], ["Si", -1.21, -17.54, 1.39], ["Si", -4.27, -6.74, -4.0], ["Si", -4.16, -9.43, -3.99], ["Si", -1.6, -6.65, -1.35], ["Si", -1.69, -6.69, -3.97], ["Si", 1.55, -4.08, -1.25], ["Si", -4.08, -12.17, -1.3], ["Si", -1.56, -9.39, 1.3], ["Si", -1.54, -9.37, -1.36], ["Si", 1.32, -6.7, 1.19], ["Si", 1.49, -6.72, -1.29], ["Si", -6.71, -12.14, -1.36], ["Si", -6.68, -12.13, -3.92], ["Si", -4.18, -9.43, -1.34], ["Si", -1.43, -12.21, 1.39], ["Si", 1.28, -9.53, 4.07], ["Si", 1.46, -9.42, 1.33], ["Si", 4.15, -6.81, 4.02], ["Si", 4.22, -6.81, 1.33], ["Si", -4.03, -12.12, 1.31], ["Si", -1.35, -14.96, 4.01], ["Si", -4.26, -4.0, -1.31], ["Si", 1.23, -12.14, 4.07], ["Si", 4.21, -9.62, 6.8], ["Si", 4.13, -9.54, 3.99], ["Si", -4.02, -15.1, 4.02], ["Si", -4.01, -14.97, 1.32], ["Si", -1.38, -12.11, 4.01], ["Si", -9.45, -9.58, -4.05], ["Si", -6.83, -6.85, -1.27], ["Si", -6.8, -9.51, -1.31], ["Si", 4.0, -14.87, -9.42], ["Si", -4.25, -6.75, -1.34], ["Si", -1.32, -3.99, 1.26], ["Si", -1.62, -4.09, -1.31], ["Si", -9.47, -9.58, -1.3], ["Si", -4.12, -9.45, 1.34], ["Si", 6.77, -14.89, -6.58], ["Si", -1.39, -6.72, 1.16], ["Si", 9.62, -12.05, -6.66], ["Si", 1.3, -4.03, 1.27], ["Si", 1.44, -17.62, -9.33], ["Si", 4.18, -20.13, -6.67], ["Si", 6.82, -17.53, -3.98], ["Si", -1.44, -9.49, 4.08], ["Si", 9.53, -14.94, -3.89], ["Si", 1.4, -6.78, 4.08], ["Si", 1.43, -20.2, -6.64], ["Si", -6.79, -12.1, 1.36], ["Si", 4.14, -17.53, -6.71], ["Si", 6.88, -20.2, -3.9], ["Si", 4.08, -9.35, -9.45], ["Si", 9.47, -17.61, -3.9], ["Si", 1.76, -23.15, -4.08], ["Si", 12.58, -15.09, -3.9], ["Si", 4.2, -20.02, -4.02], ["Si", -1.22, -15.19, -12.08], ["Si", 1.31, -12.17, -9.39], ["Co", 0.1, -16.33, -10.64], ["Co", 2.65, -13.49, -10.7], ["Co", 5.41, -10.77, -10.68], ["Co", 0.07, -18.95, -7.99], ["Co", 2.76, -16.22, -8.04], ["Co", 8.24, -10.8, -8.04], ["Co", 2.82, -18.84, -5.38], ["Co", 5.46, -16.23, -5.32], ["Co", 5.51, -18.85, -2.6], ["Co", 8.12, -16.19, -2.62], ["Co", -2.62, -16.29, -7.99], ["Co", 0.04, -13.54, -7.99], ["Co", 0.09, -16.28, -5.36], ["Co", 5.54, -10.7, -5.34], ["Co", 0.25, -18.98, -2.69], ["Co", 2.79, -16.2, -2.66], ["Co", 5.43, -13.48, -2.67], ["Co", 5.46, -16.1, 0.09], ["Co", 8.15, -13.43, 0.03], ["Co", -0.07, -10.69, -5.33], ["Co", 2.74, -8.12, -5.41], ["Co", 2.74, -10.73, -2.73], ["Co", 5.5, -8.17, -2.66], ["Co", 0.1, -16.19, 0.04], ["Co", 5.29, -10.85, 0.04], ["Co", -5.46, -10.8, -5.35], ["Co", -2.85, -8.05, -5.31], ["Co", -5.37, -13.56, -2.63], ["Co", -2.81, -10.75, -2.66], ["Co", -2.73, -13.57, 0.02], ["Co", 2.79, -8.07, 0.01], ["Co", -2.67, -16.33, 2.65], ["Co", -0.08, -13.52, 2.73], ["Co", 2.64, -10.78, 2.74], ["Co", 5.46, -8.15, 2.74], ["Co", -8.12, -10.86, -2.65], ["Co", -5.55, -8.13, -2.68], ["Co", -3.0, -5.35, -2.65], ["Co", -5.42, -10.83, 0.02], ["Co", -2.86, -8.05, -0.04], ["Co", -0.04, -5.35, -0.18], ["Co", -2.73, -10.78, 2.67], ["Co", -0.08, -10.8, 5.41], ["Co", 0.18, -0.27, -0.03], ["Rh", 5.5, -13.48, -8.07], ["Rh", 8.23, -13.46, -5.27], ["Rh", 11.14, -13.69, -2.5], ["Rh", -2.44, -13.56, -10.81], ["Rh", 2.71, -10.73, -8.01], ["Rh", 5.53, -7.89, -8.1], ["Rh", 2.73, -13.46, -5.36], ["Rh", 8.27, -10.83, -2.51], ["Rh", -5.4, -13.57, -8.16], ["Rh", -2.68, -10.77, -7.97], ["Rh", -2.69, -13.62, -5.24], ["Rh", -2.7, -16.56, -2.53], ["Rh", -0.07, -13.52, -2.73], ["Rh", 2.7, -13.49, 0.04], ["Rh", 5.49, -13.46, 2.95], ["Rh", 8.32, -10.63, 2.45], ["Rh", -0.05, -7.93, -2.7], ["Rh", 2.97, -5.38, -2.71], ["Rh", -0.04, -10.74, -0.02], ["Rh", 5.54, -11.09, 5.33], ["Rh", -5.39, -13.56, 2.74], ["Rh", -0.05, -8.06, 2.64], ["Rh", 2.74, -5.38, 2.65], ["Rh", -2.77, -13.56, 5.44], ["Rh", 2.78, -8.2, 5.47]]}, "run_times": ["relaxations with the learned potential PET-MAD, and not DFT, 4 runs (207 atoms): 48 to 83 s each on 4 vCPUs (AMD EPYC, Intel Xeon).", "PBEsol test for moments, in VASP, 4 runs (207 atoms): 1,120 to 2,095 s each on 32 vCPUs (AMD EPYC).", "PBEsol relaxation, in VASP, 4 runs (207 atoms): 724 to 5,115 s each on 32 vCPUs (AMD EPYC).", "r²SCAN single point with optical matrix elements, in VASP, 6 runs (207 atoms): 1,661 to 2,572 s each on 32 vCPUs (AMD EPYC, Intel Xeon).", "PBEsol single point with optical matrix elements, in VASP, 6 runs (207 atoms): 1,045 to 2,184 s each on 32 vCPUs (AMD EPYC, Intel Xeon).", "LDA single point with optical matrix elements, in VASP, 6 runs (207 atoms): 1,240 to 2,817 s each on 32 vCPUs (AMD EPYC, Intel Xeon)."]}